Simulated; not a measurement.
{"formula": "SnVO(PO4)", "space_group": "P-1", "property": "surface energy and band edges", "of": {"face": "(0 1 0)", "termination": "O, with P at 1.51 Å beneath it as cut"}, "method": {"name": "r²SCAN+U (U = 1 eV on V) on a slab", "program": "dft"}, "notes": ["The cut isn't flat, but goes round some atoms.", "The cut breaks 5.8 Sn–O (2.43 Å) and 5.8 V–O (2.12 Å) bonds per nm², for the two new faces together.", "In the slab, the orbitals that have a U started from the crystal's own filling. The free atoms were slightly shaken. The outer ions' other fillings weren't searched, and one may lie lower.", "The slab is bare and stoichiometric. A learned potential (PET-OMat) chose its cut and starting positions, from which r²SCAN+U relaxed it.", "The values leave out spin–orbit coupling.", "The remaining notes are on the crystal's structure and ground state.", "In our tests on oxides, the gap in r²SCAN with a U missed measured ones by 0.5 eV on average, and was about as often too wide as too narrow.", "r²SCAN+U can choose the wrong magnetic order, or give one to a crystal that really has none."], "caution": "Some of these results are doubtful; see the notes after them.", "values": {"surface_energy_J_per_m2": null, "ionisation_energy_eV": null, "electron_affinity_eV": null}, "structure": {"cell": {"a": 5.267, "b": 6.579, "c": 6.87, "alpha": 112.88, "beta": 107.63, "gamma": 95.56}, "sites": [["Sn", "2i", 0.0995, 0.2778, 0.0305], ["V", "2i", 0.3411, 0.8646, 0.7407], ["P", "2i", 0.325, 0.3074, 0.6037], ["O", "2i", 0.0695, 0.2628, 0.3956], ["O", "2i", 0.2639, 0.1661, 0.726], ["O", "2i", 0.2779, 1.0028, 0.0379], ["O", "2i", 0.4075, 0.5637, 0.7708], ["O", "2i", 0.4352, 0.7572, 0.4696]], "relaxed_in": "r²SCAN+U (U = 1 eV on V)", "starting_structure": "a calculated one from the Materials Project", "slab": {"atoms": 32, "thickness_A": 11.8, "surface_cell": {"a": 5.27, "b": 6.87, "gamma": 72.4}}}, "ground_state": {"method": "r²SCAN+U", "program": "dft", "energy_above_hull_meV_per_atom": 0, "magnetic_order": "antiferromagnetic"}, "notes_on_the_results": {"notes": ["The slab, or the cell that it's set against, may not have kept the crystal's state of spins and orbitals. So its figures are unreliable, and none is given as a value."], "on_the_method": {"known_error": "None applies, since it gives no value."}}, "run_times": {"this_property": ["The learned potential PET-OMat, first guess at the structure, which DFT may not use (16 atoms): 11 s on 4 vCPUs (Intel Xeon).", "The learned potential PET-OMat, screening and relaxations of candidate slabs, 4 runs: from 1.9 min (at most 96 atoms, 1 face) to 7.3 min (at most 96 atoms, 15 faces) on 16 vCPUs (AMD EPYC), summing to 15 min.", "r²SCAN+U relaxation in a fixed cell, 14 runs (spin-polarised): from 24 s (16 atoms, 60 k-points, 6 steps) to 6.1 min (96 atoms, 8 k-points, cell with vacuum, 8 steps) on 16 vCPUs (AMD EPYC), summing to 32 min.", "r²SCAN+U single point, 24 runs (spin-polarised): from 12 s (16 atoms, 60 k-points) to 20 min (48 atoms, 99 k-points, cell with vacuum) on 16 vCPUs (AMD EPYC), summing to 59 min.", "r²SCAN+U single point (96 atoms, 55 k-points, spin-polarised, cell with vacuum): 17 min on 32 vCPUs (AMD EPYC).", "r²SCAN+U single point with band energies, 4 runs (spin-polarised, cell with vacuum): from 1.7 min (48 atoms, 16 k-points, bands at 29 k-points) to 6.7 min (96 atoms, 18 k-points, bands at 22 k-points) on 16 vCPUs (AMD EPYC), summing to 14 min.", "r²SCAN+U single point with band energies (16 atoms, 36 k-points, bands at 1 k-point, spin-polarised): 26 s on 4 vCPUs (AMD EPYC).", "HSE06 single point with band energies (16 atoms, 36 k-points, bands at 2 k-points, spin-polarised): 1.9 min on 16 vCPUs (AMD EPYC).", "HSE06 single point, 3 runs (spin-polarised, cell with vacuum): from 27 min (32 atoms, 6 k-points) to 57 min (48 atoms, 4 k-points) on 16 vCPUs (AMD EPYC), summing to 2.1 h.", "HSE06 single point (64 atoms, 8 k-points, spin-polarised, cell with vacuum): 2.5 h on 32 vCPUs (AMD EPYC).", "Together these used 157 vCPU-hours.", "These runs were for 6 cuts of its faces together."]}}